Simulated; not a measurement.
{"formula": "Zn5Bi", "space_group": "P6/mmm", "property": "electric field gradients and quadrupole couplings", "method": {"name": "r²SCAN", "program": "dft", "known_error": "In our tests on 74 crystals, 83 quadrupole couplings of various elements lay typically 10% from the measured ones, and within 25% four times in five, though small ones can be far off."}, "notes": ["The gradients are for atoms at rest. Vzz is the tensor's principal value of largest size. A coupling is the size of eQVzz/h, for the isotope's tabulated quadrupole moment Q (Stone, IAEA, INDC(NDS)-0833, 2021, and for Bi arXiv:2503.19488). A site's number counts its element's sites in the structure's order. The gradients are calculated with harder PAW data than usual, which can change the gradients at elements other than Bi by about a tenth.", "Spin–orbit coupling is left out, which can move the gradients at and beside Bi. In our tests it moved some heavy elements' by next to nothing, and Bi's in Bi₂Se₃ by over half."], "caution": "Some of these results are doubtful; see the notes after them.", "values": {"sites": {"Zn1": {"Vzz_1e21_V_per_m2": -3.77, "asymmetry": 0.0, "isotope": "67Zn", "quadrupole_coupling_size_MHz": 11.1, "highest_NQR_line_MHz": 3.34}, "Zn2": {"Vzz_1e21_V_per_m2": 4.37, "asymmetry": 0.02, "isotope": "67Zn", "quadrupole_coupling_size_MHz": 12.9, "highest_NQR_line_MHz": 3.87}, "Bi": {"Vzz_1e21_V_per_m2": -26.2, "asymmetry": 0.0, "Vzz_axis": "along c", "isotope": "209Bi", "quadrupole_coupling_size_MHz": 267, "highest_NQR_line_MHz": 44.6}}}, "structure": {"cell": {"a": 5.407, "c": 4.207}, "sites": [["Zn", "2c", "1/3", "2/3", 0], ["Zn", "3g", 0.5, 0, 0.5], ["Bi", "1a", 0, 0, 0]], "relaxed_in": "r²SCAN", "starting_structure": "a calculated one from the Alexandria database"}, "ground_state": {"method": "r²SCAN", "program": "dft", "energy_above_hull_meV_per_atom": 155, "magnetic_order": "none"}, "notes_on_the_results": {"notes": ["At Bi, a coarser mesh of k-points changes the gradient by 6%.", "By Löwdin's projections, Bi's p orbital along the axis of Vzz holds 1.36 electrons, and the two across it 1.29 each on average. These counts move charge from anions to cations, so they compare only between sites with like neighbours, and to about 0.03 electron. In our tests an imbalance of under 0.2 electron followed the gradient poorly.", "At Zn1 and Zn2, a coarser mesh of k-points may change the gradient by up to a quarter, or by 0.04 × 10²¹ V/m² where it is small."]}, "run_times": {"this_property": ["r²SCAN single point with electric field gradients, 2 runs (6 atoms, 800 eV cutoff): 55 s (2,160 k-points) and 2.1 min (4,500 k-points) on 4 vCPUs (Intel Xeon).", "r²SCAN single point (6 atoms, 972 k-points): 20 s on 4 vCPUs (Intel Xeon).", "Together these used 13 vCPU-minutes."]}}